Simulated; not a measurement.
{"subject": "A step of wet etching: the Si–O bond of Si(OH)₃–OSi(CH₃)₃, attacked in water by HF with H₃O⁺, with 3 further water molecules", "context": "The cluster is a free molecule that stands for one site of a silylated oxide or low-k film, with no lattice to hold it. The etchant is met in acidified HF. Clusters and etchants are crossed systematically, so this needn't be a workable etch, and one step's rate isn't a film's etch rate.", "cluster_smiles": "C[Si](C)(C)[O:2][Si:1](O)(O)O", "etchant_smiles": "[FH:3].[OH3+]", "numbered_atoms": "1 is the centre, 2 leaves it, and 3 or an atom like it attacks. Protons on N, O, S and halogens are free to move, so the names are of the starting forms.", "total_charge": 1, "method": {"search": "A learned potential (OrbMol-v2), with a correction for the solvent that we fitted to DFT, searched at random for the complexes, intermediates and saddles, with protons passing directly or by way of the other molecules. It kept only paths on which the named etchant breaks the named bond, though a water may bind the centre too, and which leave the cluster's other bonds whole. So an attack by another of the molecules, on another bond or on a capping group may be faster. Most of that search ran on a quicker network that we taught to copy the potential, which then refined the lowest. All structures are closed shells, so no path by way of radicals, or of the solid's own electrons and holes, was searched.", "structures_and_vibrations": "B3LYP-D4 in PySCF, in a C-PCM continuum of water with SMD's radii (but at least 2 Å for metals), then converged the lowest candidates, followed each saddle downhill to both its ends by relaxations in short steps, and gave the vibrations, by differences of its forces. Its basis is def2-SVP on H to F, and def2-TZVP on heavier atoms without the main groups' f functions, with diffuse functions on N, chalcogens and halogens. Every structure, vibration and energy here is from DFT or beyond. ", "energies": "Final energies are single points by PySCF, in the def2-TZVPD basis with density fitting, in SMD's continuum of water at 25 °C, with SMD18's radii for Br and I and at least 2 Å for each metal. Elements past Kr have def2's scalar-relativistic core potentials, and there is no other relativity, no spin–orbit coupling and no counterpoise correction. The second continuum is C-PCM, with 1.2 times the van der Waals radii (1.32 Å for H, and at least 2.4 Å for metals) and no surface tensions. The values in a vacuum are on the same structures. There most ions with two or more negative charges don't bind their last electrons, which only the basis holds in. CCSD(T) is a composite estimate of its basis limit in a vacuum, with ωB97M-V's solvation energy added: Hartree–Fock in quadruple zeta, MP2's correlation extrapolated from triple and quadruple zeta (both by PySCF), and Psi4's DLPNO-CCSD(T) less its local MP2 in triple zeta, with its normal cut-offs, but for a tight one on pairs and looser ones on triples. The bases are jun-cc-pV(n+d)Z for H, B to F and Al to Cl, cc-pwCVnZ for the d block, and aug-cc-pwCVnZ less its highest diffuse shell for the heavier p block, with core potentials from Cu on. The d block's outer cores and the heavier p block's d shells are correlated, and other cores are frozen. On 14 small reactions of ours, the local approximation was 0.014 eV (0.6% of their mean size) from canonical CCSD(T) on average, and at most 0.04 eV (3%), and bound every complex a little too weakly.", "charges_and_bond_orders": "Charges, Wiberg's bond orders (both in intrinsic atomic orbitals) and frontier levels are ωB97M-V's in SMD. Atoms are numbered by their lines in that point's own structure, and angles are in degrees.", "free_energies": "A free energy adds to each method's energy the zero-point and thermal terms of a rigid rotor and harmonic oscillator, with Grimme's free-rotor entropy for soft modes, at 1 mol/L. Each state is the lowest arrangement that was found for it, with no symmetry number or entropy of conformers, so values are for one bond. Changes of conformer and of hydrogen bonds, the moves of protons away from an intermediate's centre or within the reactants' and products' complexes, and a metal's uptake of water are all taken to be fast.", "barriers_and_rates": "The barrier is the largest rise in free energy along the path, from the separate reactants, their complex, or any intermediate that is reached before that rise's top. B3LYP-D4, with estimated thermal terms, judges which minima off the path are so reached. But where such a minimum seemed deep enough to raise the barrier, and its way in lay within about 30 kJ/mol of that top, ωB97M-V at 25 °C settles it for all methods. Every method's barrier is along the path that is lowest by ωB97M-V, which needn't be its own lowest. Rates are Eyring's, with no tunnelling or recrossing. The continuum is that of pure water at 25 °C at every temperature, which is a rough stand-in for a hot or concentrated bath, and its own entropy is counted in the energy. Bringing molecules together costs a gas's entropy here, so a barrier from the separate reactants probably grows too fast with temperature, by roughly 15 kJ/mol in 100 K, and these rates give no reliable activation energy."}, "known_errors": "These calculations missed their check against measurements, in every method. On 31 measured rates of molecules in water, ωB97M-V's barriers are 13 kJ/mol (17%) off on average, which is over a hundredfold in rate. It orders 49 of 53 clearly different pairs of molecules' rates rightly, but its differences are about as far off as the measured ones are large. Against 19 etch rates of Si, Ge and their compounds, each taken as one site's barrier, it's 27 kJ/mol (30%) off, and orders only 16 of 21 clear pairs rightly, so it doesn't predict selectivities. Its 22 activation energies are 30 kJ/mol (51%) too low on average. No molecule tested an oxidation, fluoride's attack on Si, or any bond of Si or Ge but Si–O, and nothing tested HfO₂, ZrO₂, a low-k film or any III–V compound but AlN. For Si–O bonds, ωB97M-V's barriers are 13 kJ/mol (19%) too high on average for four methylsiloxanes with H₃O⁺ and OH⁻, but 30 (30%) too low against six etch rates of silica. In our own tests, three new searches in place of the one, with an earlier and less thorough way of following them up, moved 102 barriers by 4 kJ/mol (6%) on average, 13 of them by over 10, and by at most 26. Converging and vibrating the structures again in a triple-zeta basis on every atom moved 21 smaller cases' barriers by 1.2 kJ/mol (1.4%) on average, and by at most 4. The forces leave out the grid's response. Adding it, on a finer grid, moved 34 structures' free energies by 0.3 kJ/mol on average (0.4% of a typical barrier), and by at most 3.", "separate_reactants": {"about": "The zero of every level is the cluster alone at 1 mol/L, and the etchant together with its waters at 1 mol/L, each in the continuum. That leaves out the coming together of HF and H₃O⁺ from a dilute bath, whose free energy is +21 kJ/mol by ωB97M-V at 1 mol/L, from three waters round each.", "cluster": {"centre": "Si6", "centre's_charge": 1.96, "centre's_neighbours": [{"atoms": "Si6–O5", "group": "O(Si), which leaves", "length_ang": 1.61, "bond_order": 0.76, "charge": -1.01, "hydrogen_bonds_accepted": 0}, {"atoms": "Si6–O7", "group": "OH", "length_ang": 1.638, "bond_order": 0.74, "charge": -0.92, "hydrogen_bonds_accepted": 0, "angle_from_the_leaving_atom": 113}, {"atoms": "Si6–O8", "group": "OH", "length_ang": 1.643, "bond_order": 0.73, "charge": -0.92, "hydrogen_bonds_accepted": 0, "angle_from_the_leaving_atom": 106}, {"atoms": "Si6–O9", "group": "OH", "length_ang": 1.637, "bond_order": 0.75, "charge": -0.92, "hydrogen_bonds_accepted": 0, "angle_from_the_leaving_atom": 112}], "highest_filled_eV": -10.325, "lowest_empty_eV": 0.655, "imaginary_modes_counted_as_real_per_cm": ["32i"]}, "etchant_with_its_waters": {"molecules": "HF + H₃O⁺ + 3 H₂O", "highest_filled_eV": -12.274, "imaginary_modes_counted_as_real_per_cm": ["30i"]}}, "mechanism": "associative: the centre takes a new group, and the bond breaks afterwards", "lowest_path_found": [{"point": "the reactants' complex", "molecules": "Si₂C₃H₁₂O₄ + HF + H₃O⁺ + 3 H₂O", "free_energy_at_25_C_kJ_per_mol": {"ωB97M-V": 19.4, "PBE0-D3(BJ)": 12.8, "r²SCAN-D4": 16.1, "LC-ωPBE-D3(BJ)": 18.7, "ωB97M-V in C-PCM": 18.4}, "energy_without_thermal_terms_by_ωB97M-V_kJ_per_mol": -47.2, "centre": "Si6", "centre's_charge": 1.96, "centre's_neighbours": [{"atoms": "Si6–O5", "group": "O(Si), which leaves", "length_ang": 1.605, "bond_order": 0.78, "charge": -1.0, "hydrogen_bonds_accepted": 0}, {"atoms": "Si6–O7", "group": "OH", "length_ang": 1.633, "bond_order": 0.73, "charge": -0.89, "hydrogen_bonds_accepted": 1, "angle_from_the_leaving_atom": 112}, {"atoms": "Si6–O8", "group": "OH", "length_ang": 1.631, "bond_order": 0.77, "charge": -0.91, "hydrogen_bonds_accepted": 0, "angle_from_the_leaving_atom": 112}, {"atoms": "Si6–O9", "group": "OH", "length_ang": 1.653, "bond_order": 0.69, "charge": -0.87, "hydrogen_bonds_accepted": 1, "angle_from_the_leaving_atom": 112}]}, {"point": "saddle 1", "what": "Between the two ends of its descents, Si6–F10 forms, H27 moves from O13 to O7, H33 moves from F10 to O14 and H35 moves from O14 to O11.", "unstable_mode_per_cm": "205i", "that_mode_mostly_changes": ["Si6–F10", "F10–H33"], "free_energy_at_25_C_kJ_per_mol": {"ωB97M-V": 65.0, "PBE0-D3(BJ)": 66.5, "r²SCAN-D4": 61.0, "LC-ωPBE-D3(BJ)": 67.8, "ωB97M-V in C-PCM": 75.5}, "energy_without_thermal_terms_by_ωB97M-V_kJ_per_mol": -15.6, "centre": "Si6", "centre's_charge": 1.91, "centre's_neighbours": [{"atoms": "Si6–O5", "group": "O(Si), which leaves", "length_ang": 1.611, "bond_order": 0.74, "charge": -1.0, "hydrogen_bonds_accepted": 0}, {"atoms": "Si6–O7", "group": "OH", "length_ang": 1.717, "bond_order": 0.58, "charge": -0.84, "hydrogen_bonds_accepted": 1, "angle_from_the_leaving_atom": 98}, {"atoms": "Si6–O8", "group": "OH", "length_ang": 1.663, "bond_order": 0.71, "charge": -0.88, "hydrogen_bonds_accepted": 1, "angle_from_the_leaving_atom": 115}, {"atoms": "Si6–O9", "group": "OH", "length_ang": 1.642, "bond_order": 0.76, "charge": -0.9, "hydrogen_bonds_accepted": 0, "angle_from_the_leaving_atom": 121}, {"atoms": "Si6–F10", "group": "F", "length_ang": 2.178, "bond_order": 0.22, "charge": -0.62, "hydrogen_bonds_accepted": 1, "angle_from_the_leaving_atom": 85}], "other_changing_bonds": [{"atoms": "O7–H27", "length_ang": 1.427, "bond_order": 0.24}, {"atoms": "F10–H33", "length_ang": 1.273, "bond_order": 0.29}, {"atoms": "O11–H35", "length_ang": 1.531, "bond_order": 0.19}, {"atoms": "O13–H27", "length_ang": 1.067, "bond_order": 0.58}, {"atoms": "O14–H33", "length_ang": 1.102, "bond_order": 0.53}, {"atoms": "O14–H35", "length_ang": 1.032, "bond_order": 0.64}]}, {"point": "intermediate 1", "what": "an adduct", "molecules": "Si₂C₃H₁₃O₄F + H₃O⁺ + 3 H₂O", "free_energy_at_25_C_kJ_per_mol": {"ωB97M-V": 24.0, "PBE0-D3(BJ)": 30.3, "r²SCAN-D4": 26.6, "LC-ωPBE-D3(BJ)": 29.2, "ωB97M-V in C-PCM": 27.2}, "energy_without_thermal_terms_by_ωB97M-V_kJ_per_mol": -60.8, "centre": "Si6", "centre's_charge": 1.93, "centre's_neighbours": [{"atoms": "Si6–O5", "group": "O(Si), which leaves", "length_ang": 1.661, "bond_order": 0.66, "charge": -0.98, "hydrogen_bonds_accepted": 1}, {"atoms": "Si6–O7", "group": "OH", "length_ang": 1.67, "bond_order": 0.7, "charge": -0.88, "hydrogen_bonds_accepted": 1, "angle_from_the_leaving_atom": 117}, {"atoms": "Si6–O8", "group": "OH", "length_ang": 1.658, "bond_order": 0.74, "charge": -0.91, "hydrogen_bonds_accepted": 0, "angle_from_the_leaving_atom": 120}, {"atoms": "Si6–O9", "group": "OH₂", "length_ang": 1.917, "bond_order": 0.37, "charge": -0.7, "hydrogen_bonds_accepted": 0, "angle_from_the_leaving_atom": 86}, {"atoms": "Si6–F10", "group": "F", "length_ang": 1.69, "bond_order": 0.53, "charge": -0.63, "hydrogen_bonds_accepted": 0, "angle_from_the_leaving_atom": 95}]}, {"point": "saddle 2", "what": "Between the two ends of its descents, H28 moves from O12 to O5.", "unstable_mode_per_cm": "535i", "that_mode_mostly_changes": ["O5–H28", "O12–H28"], "free_energy_at_25_C_kJ_per_mol": {"ωB97M-V": 40.0, "PBE0-D3(BJ)": 44.9, "r²SCAN-D4": 39.2, "LC-ωPBE-D3(BJ)": 42.4, "ωB97M-V in C-PCM": 39.5}, "energy_without_thermal_terms_by_ωB97M-V_kJ_per_mol": -29.7, "centre": "Si6", "centre's_charge": 1.94, "centre's_neighbours": [{"atoms": "Si6–O5", "group": "O(Si), which leaves", "length_ang": 1.774, "bond_order": 0.5, "charge": -0.91, "hydrogen_bonds_accepted": 1}, {"atoms": "Si6–O7", "group": "OH₂", "length_ang": 1.747, "bond_order": 0.53, "charge": -0.71, "hydrogen_bonds_accepted": 0, "angle_from_the_leaving_atom": 88}, {"atoms": "Si6–O8", "group": "OH", "length_ang": 1.661, "bond_order": 0.73, "charge": -0.91, "hydrogen_bonds_accepted": 0, "angle_from_the_leaving_atom": 90}, {"atoms": "Si6–O9", "group": "OH", "length_ang": 1.657, "bond_order": 0.73, "charge": -0.9, "hydrogen_bonds_accepted": 0, "angle_from_the_leaving_atom": 91}, {"atoms": "Si6–F10", "group": "F", "length_ang": 1.705, "bond_order": 0.51, "charge": -0.64, "hydrogen_bonds_accepted": 0, "angle_from_the_leaving_atom": 174}], "other_changing_bonds": [{"atoms": "O5–H28", "length_ang": 1.213, "bond_order": 0.4}, {"atoms": "O12–H28", "length_ang": 1.204, "bond_order": 0.42}], "other_imaginary_modes_counted_as_real_per_cm": ["92i"]}, {"point": "intermediate 2", "what": "an adduct", "molecules": "Si₂C₃H₁₄O₄F⁺ + 4 H₂O", "free_energy_at_25_C_kJ_per_mol": {"ωB97M-V": 30.1, "PBE0-D3(BJ)": 37.9, "r²SCAN-D4": 33.9, "LC-ωPBE-D3(BJ)": 34.0, "ωB97M-V in C-PCM": 25.4}, "energy_without_thermal_terms_by_ωB97M-V_kJ_per_mol": -40.1, "centre": "Si6", "centre's_charge": 1.94, "centre's_neighbours": [{"atoms": "Si6–O5", "group": "OH(Si), which leaves", "length_ang": 1.828, "bond_order": 0.44, "charge": -0.83, "hydrogen_bonds_accepted": 0}, {"atoms": "Si6–O7", "group": "OH₂", "length_ang": 1.725, "bond_order": 0.56, "charge": -0.73, "hydrogen_bonds_accepted": 0, "angle_from_the_leaving_atom": 87}, {"atoms": "Si6–O8", "group": "OH", "length_ang": 1.655, "bond_order": 0.74, "charge": -0.91, "hydrogen_bonds_accepted": 0, "angle_from_the_leaving_atom": 88}, {"atoms": "Si6–O9", "group": "OH", "length_ang": 1.65, "bond_order": 0.73, "charge": -0.9, "hydrogen_bonds_accepted": 0, "angle_from_the_leaving_atom": 88}, {"atoms": "Si6–F10", "group": "F", "length_ang": 1.694, "bond_order": 0.52, "charge": -0.64, "hydrogen_bonds_accepted": 0, "angle_from_the_leaving_atom": 175}]}, {"point": "saddle 3", "what": "Between the two ends of its descents, H28 moves from O8 to O11.", "unstable_mode_per_cm": "303i", "that_mode_mostly_changes": ["O11–H28", "O8–H28"], "free_energy_at_25_C_kJ_per_mol": {"ωB97M-V": 34.1, "PBE0-D3(BJ)": 42.0, "r²SCAN-D4": 36.8, "LC-ωPBE-D3(BJ)": 39.9, "ωB97M-V in C-PCM": 32.5}, "energy_without_thermal_terms_by_ωB97M-V_kJ_per_mol": -38.2, "centre": "Si6", "centre's_charge": 1.94, "centre's_neighbours": [{"atoms": "Si6–O5", "group": "OH(Si), which leaves", "length_ang": 1.869, "bond_order": 0.4, "charge": -0.81, "hydrogen_bonds_accepted": 0}, {"atoms": "Si6–O7", "group": "OH", "length_ang": 1.655, "bond_order": 0.73, "charge": -0.91, "hydrogen_bonds_accepted": 0, "angle_from_the_leaving_atom": 87}, {"atoms": "Si6–O8", "group": "OH₂", "length_ang": 1.707, "bond_order": 0.59, "charge": -0.77, "hydrogen_bonds_accepted": 0, "angle_from_the_leaving_atom": 87}, {"atoms": "Si6–O9", "group": "OH", "length_ang": 1.649, "bond_order": 0.73, "charge": -0.9, "hydrogen_bonds_accepted": 0, "angle_from_the_leaving_atom": 87}, {"atoms": "Si6–F10", "group": "F", "length_ang": 1.69, "bond_order": 0.53, "charge": -0.64, "hydrogen_bonds_accepted": 0, "angle_from_the_leaving_atom": 177}], "other_changing_bonds": [{"atoms": "O8–H28", "length_ang": 1.142, "bond_order": 0.48}, {"atoms": "O11–H28", "length_ang": 1.283, "bond_order": 0.35}]}, {"point": "intermediate 3", "what": "an adduct", "molecules": "Si₂C₃H₁₃O₄F + H₃O⁺ + 3 H₂O", "free_energy_at_25_C_kJ_per_mol": {"ωB97M-V": 29.3, "PBE0-D3(BJ)": 37.3, "r²SCAN-D4": 33.2, "LC-ωPBE-D3(BJ)": 35.6, "ωB97M-V in C-PCM": 30.5}, "energy_without_thermal_terms_by_ωB97M-V_kJ_per_mol": -55.1, "centre": "Si6", "centre's_charge": 1.93, "centre's_neighbours": [{"atoms": "Si6–O5", "group": "OH(Si), which leaves", "length_ang": 1.871, "bond_order": 0.4, "charge": -0.81, "hydrogen_bonds_accepted": 0}, {"atoms": "Si6–O7", "group": "OH", "length_ang": 1.67, "bond_order": 0.69, "charge": -0.88, "hydrogen_bonds_accepted": 1, "angle_from_the_leaving_atom": 86}, {"atoms": "Si6–O8", "group": "OH", "length_ang": 1.658, "bond_order": 0.74, "charge": -0.91, "hydrogen_bonds_accepted": 0, "angle_from_the_leaving_atom": 88}, {"atoms": "Si6–O9", "group": "OH", "length_ang": 1.684, "bond_order": 0.66, "charge": -0.86, "hydrogen_bonds_accepted": 1, "angle_from_the_leaving_atom": 86}, {"atoms": "Si6–F10", "group": "F", "length_ang": 1.7, "bond_order": 0.52, "charge": -0.64, "hydrogen_bonds_accepted": 0, "angle_from_the_leaving_atom": 178}]}, {"point": "saddle 4", "what": "Between the two ends of its descents, Si6–O5 breaks.", "unstable_mode_per_cm": "91i", "that_mode_mostly_changes": ["O5–Si6"], "free_energy_at_25_C_kJ_per_mol": {"ωB97M-V": 34.0, "PBE0-D3(BJ)": 40.9, "r²SCAN-D4": 37.7, "LC-ωPBE-D3(BJ)": 42.8, "ωB97M-V in C-PCM": 37.0}, "energy_without_thermal_terms_by_ωB97M-V_kJ_per_mol": -42.1, "centre": "Si6", "centre's_charge": 1.99, "centre's_neighbours": [{"atoms": "Si6–O5", "group": "OH(Si), which leaves", "length_ang": 2.49, "bond_order": 0.13, "charge": -0.87, "hydrogen_bonds_accepted": 0}, {"atoms": "Si6–O7", "group": "OH", "length_ang": 1.639, "bond_order": 0.73, "charge": -0.88, "hydrogen_bonds_accepted": 1, "angle_from_the_leaving_atom": 80}, {"atoms": "Si6–O8", "group": "OH", "length_ang": 1.627, "bond_order": 0.78, "charge": -0.9, "hydrogen_bonds_accepted": 0, "angle_from_the_leaving_atom": 78}, {"atoms": "Si6–O9", "group": "OH", "length_ang": 1.648, "bond_order": 0.71, "charge": -0.87, "hydrogen_bonds_accepted": 1, "angle_from_the_leaving_atom": 77}, {"atoms": "Si6–F10", "group": "F", "length_ang": 1.626, "bond_order": 0.6, "charge": -0.6, "hydrogen_bonds_accepted": 0, "angle_from_the_leaving_atom": 177}]}, {"point": "the products' complex", "molecules": "SiC₃H₁₀O + SiH₃O₃F + H₃O⁺ + 3 H₂O", "free_energy_at_25_C_kJ_per_mol": {"ωB97M-V": 13.2, "PBE0-D3(BJ)": 12.0, "r²SCAN-D4": 11.3, "LC-ωPBE-D3(BJ)": 20.8, "ωB97M-V in C-PCM": 15.6}, "energy_without_thermal_terms_by_ωB97M-V_kJ_per_mol": -62.2, "centre": "Si6", "centre's_charge": 2.0, "centre's_neighbours": [{"atoms": "Si6–O5", "group": "OH(Si), which leaves", "length_ang": 3.719, "bond_order": 0, "charge": -0.83, "hydrogen_bonds_accepted": 2}, {"atoms": "Si6–O7", "group": "OH", "length_ang": 1.614, "bond_order": 0.8, "charge": -0.93, "hydrogen_bonds_accepted": 0}, {"atoms": "Si6–O8", "group": "OH", "length_ang": 1.62, "bond_order": 0.78, "charge": -0.91, "hydrogen_bonds_accepted": 0}, {"atoms": "Si6–O9", "group": "OH", "length_ang": 1.626, "bond_order": 0.76, "charge": -0.91, "hydrogen_bonds_accepted": 1}, {"atoms": "Si6–F10", "group": "F", "length_ang": 1.619, "bond_order": 0.61, "charge": -0.59, "hydrogen_bonds_accepted": 0}]}], "barrier": {"at_25_C_kJ_per_mol": {"ωB97M-V": 65.0, "PBE0-D3(BJ)": 66.5, "r²SCAN-D4": 61.0, "LC-ωPBE-D3(BJ)": 67.8, "ωB97M-V in C-PCM": 75.5}, "range_over_the_methods_kJ_per_mol": 14.5, "that_range_as_percent_of_ωB97M-V's_barrier": 22, "by_ωB97M-V_it_runs": "from the separate reactants to saddle 1", "its_parts_by_ωB97M-V_kJ_per_mol": {"energy_in_a_vacuum": -66.1, "the_continuum": 50.5, "zero_point_energy": 17.8, "thermal_enthalpy": -4.9, "minus_T_times_entropy": 67.7}, "the_same_rise_by_the_structures'_B3LYP-D4_kJ_per_mol": 70.7}, "rates": [{"celsius": 25, "barrier_by_ωB97M-V_kJ_per_mol": 65.0, "log10_of_the_rate_per_second_with_1_mol_per_L_of_etchant_with_its_parts_together": {"ωB97M-V": 1.4, "PBE0-D3(BJ)": 1.2, "r²SCAN-D4": 2.1, "LC-ωPBE-D3(BJ)": 0.9, "ωB97M-V in C-PCM": -0.4}}, {"celsius": 80, "barrier_by_ωB97M-V_kJ_per_mol": 77.5, "log10_of_the_rate_per_second_with_1_mol_per_L_of_etchant_with_its_parts_together": {"ωB97M-V": 1.4, "PBE0-D3(BJ)": 1.2, "r²SCAN-D4": 2.0, "LC-ωPBE-D3(BJ)": 1.0, "ωB97M-V in C-PCM": -0.1}}], "another_path": {"mechanism": "associative: the centre takes a new group, and the bond breaks afterwards", "points": ["the reactants' complex", {"point": "saddle 5", "what": "Between the two ends of its descents, Si6–F10 forms, H27 moves from O12 to O7, H28 moves from F10 to O11 and H33 moves from O11 to O8.", "unstable_mode_per_cm": "253i", "that_mode_mostly_changes": ["Si6–F10", "O11–H28", "F10–H28"], "free_energy_at_25_C_kJ_per_mol": {"ωB97M-V": 69.6, "PBE0-D3(BJ)": 77.4, "r²SCAN-D4": 71.4, "LC-ωPBE-D3(BJ)": 77.0, "ωB97M-V in C-PCM": 74.4}, "energy_without_thermal_terms_by_ωB97M-V_kJ_per_mol": -2.9, "centre": "Si6", "centre's_charge": 1.92, "centre's_neighbours": [{"atoms": "Si6–O5", "group": "O(Si), which leaves", "length_ang": 1.606, "bond_order": 0.77, "charge": -1.0, "hydrogen_bonds_accepted": 0}, {"atoms": "Si6–O7", "group": "OH₂", "length_ang": 1.786, "bond_order": 0.49, "charge": -0.71, "hydrogen_bonds_accepted": 0, "angle_from_the_leaving_atom": 96}, {"atoms": "Si6–O8", "group": "OH", "length_ang": 1.639, "bond_order": 0.75, "charge": -0.91, "hydrogen_bonds_accepted": 1, "angle_from_the_leaving_atom": 118}, {"atoms": "Si6–O9", "group": "OH", "length_ang": 1.634, "bond_order": 0.77, "charge": -0.9, "hydrogen_bonds_accepted": 0, "angle_from_the_leaving_atom": 120}, {"atoms": "Si6–F10", "group": "F", "length_ang": 2.152, "bond_order": 0.22, "charge": -0.55, "hydrogen_bonds_accepted": 1, "angle_from_the_leaving_atom": 87}], "other_changing_bonds": [{"atoms": "O7–H27", "length_ang": 1.03, "bond_order": 0.64}, {"atoms": "F10–H28", "length_ang": 1.141, "bond_order": 0.4}, {"atoms": "O11–H28", "length_ang": 1.207, "bond_order": 0.41}, {"atoms": "O12–H27", "length_ang": 1.537, "bond_order": 0.18}]}, {"point": "intermediate 4", "what": "an adduct", "molecules": "Si₂C₃H₁₄O₄F⁺ + 4 H₂O", "free_energy_at_25_C_kJ_per_mol": {"ωB97M-V": 24.2, "PBE0-D3(BJ)": 32.8, "r²SCAN-D4": 28.2, "LC-ωPBE-D3(BJ)": 30.4, "ωB97M-V in C-PCM": 28.0}, "energy_without_thermal_terms_by_ωB97M-V_kJ_per_mol": -52.8, "centre": "Si6", "centre's_charge": 1.94, "centre's_neighbours": [{"atoms": "Si6–O5", "group": "O(Si), which leaves", "length_ang": 1.625, "bond_order": 0.74, "charge": -1.01, "hydrogen_bonds_accepted": 0}, {"atoms": "Si6–O7", "group": "OH₂", "length_ang": 1.876, "bond_order": 0.41, "charge": -0.7, "hydrogen_bonds_accepted": 0, "angle_from_the_leaving_atom": 88}, {"atoms": "Si6–O8", "group": "OH₂", "length_ang": 1.726, "bond_order": 0.56, "charge": -0.73, "hydrogen_bonds_accepted": 0, "angle_from_the_leaving_atom": 116}, {"atoms": "Si6–O9", "group": "OH", "length_ang": 1.653, "bond_order": 0.75, "charge": -0.91, "hydrogen_bonds_accepted": 0, "angle_from_the_leaving_atom": 124}, {"atoms": "Si6–F10", "group": "F", "length_ang": 1.685, "bond_order": 0.53, "charge": -0.63, "hydrogen_bonds_accepted": 0, "angle_from_the_leaving_atom": 97}]}, {"point": "saddle 6", "what": "Between the two ends of its descents, H25 moves from O8 to O14.", "unstable_mode_per_cm": "483i", "that_mode_mostly_changes": ["O14–H25", "O8–H25"], "free_energy_at_25_C_kJ_per_mol": {"ωB97M-V": 24.5, "PBE0-D3(BJ)": 32.2, "r²SCAN-D4": 26.7, "LC-ωPBE-D3(BJ)": 30.4, "ωB97M-V in C-PCM": 30.5}, "energy_without_thermal_terms_by_ωB97M-V_kJ_per_mol": -49.5, "centre": "Si6", "centre's_charge": 1.94, "centre's_neighbours": [{"atoms": "Si6–O5", "group": "O(Si), which leaves", "length_ang": 1.628, "bond_order": 0.73, "charge": -1.01, "hydrogen_bonds_accepted": 0}, {"atoms": "Si6–O7", "group": "OH₂", "length_ang": 1.911, "bond_order": 0.38, "charge": -0.7, "hydrogen_bonds_accepted": 0, "angle_from_the_leaving_atom": 87}, {"atoms": "Si6–O8", "group": "OH₂", "length_ang": 1.7, "bond_order": 0.61, "charge": -0.78, "hydrogen_bonds_accepted": 0, "angle_from_the_leaving_atom": 117}, {"atoms": "Si6–O9", "group": "OH", "length_ang": 1.656, "bond_order": 0.74, "charge": -0.91, "hydrogen_bonds_accepted": 0, "angle_from_the_leaving_atom": 123}, {"atoms": "Si6–F10", "group": "F", "length_ang": 1.688, "bond_order": 0.53, "charge": -0.63, "hydrogen_bonds_accepted": 0, "angle_from_the_leaving_atom": 97}], "other_changing_bonds": [{"atoms": "O8–H25", "length_ang": 1.194, "bond_order": 0.42}, {"atoms": "O14–H25", "length_ang": 1.219, "bond_order": 0.41}]}, "intermediate 1", "saddle 2", "intermediate 2", "saddle 3", "intermediate 3", "saddle 4", "the products' complex"], "barrier_at_25_C_kJ_per_mol": {"ωB97M-V": 69.6, "PBE0-D3(BJ)": 77.4, "r²SCAN-D4": 71.4, "LC-ωPBE-D3(BJ)": 77.0, "ωB97M-V in C-PCM": 74.4}}, "net_reaction": {"about": "That bond's reaction with the neutral reagent, between separate molecules in the continuum with no explicit water, each at 1 mol/L but for water, which is pure. Against eight measured equilibria, ωB97M-V's net reactions are 28 kJ/mol (109%) too favourable for the four in which HF replaces a borate's OH, and 6 (47%) off on average for the rest. Against the NBS tables (Wagman et al., J. Phys. Chem. Ref. Data 11, Suppl. 2, 1982), ωB97M-V in SMD hydrates a lone HF 14 kJ/mol (43%) too weakly, and a water 4 kJ/mol (16%) too strongly, which by itself makes the side with HF too high.", "smiles": "C[Si](C)(C)O[Si](O)(O)O + F >> C[Si](C)(C)O + O[Si](O)(O)F", "free_energy_at_25_C_kJ_per_mol": {"ωB97M-V": -28.4, "PBE0-D3(BJ)": -26.6, "r²SCAN-D4": -31.7, "LC-ωPBE-D3(BJ)": -24.6, "CCSD(T)": -28.3, "ωB97M-V in C-PCM": -26.0}, "energy_without_thermal_terms_by_ωB97M-V_kJ_per_mol": -16.1}, "other_saddles_or_held_points": {"about": "These are the structures' own B3LYP-D4 energies, with no thermal terms, above the reactants' complex. None is on the paths above.", "list": [{"between": ["intermediate 3", "an adduct"], "is_a_saddle": true, "energy_kJ_per_mol": 39.7, "changing_bonds_ang": ["O–H 1.21", "O–H 1.21"]}, {"between": ["the reactants' complex", "an adduct"], "is_a_saddle": true, "energy_kJ_per_mol": 49.9, "changing_bonds_ang": ["Si–F 2.04", "F–H 1.33", "O–H 1.08"]}, {"between": ["intermediate 1", "an adduct"], "is_a_saddle": true, "energy_kJ_per_mol": 50.0, "changing_bonds_ang": ["O–H 1.56", "O–H 1.16", "O–H 1.27", "O–H 1.02"]}]}, "starts_in_the_search": 9158, "series": ["Si(OH)₃ bound to another Si through O, in which what changes is the group that leaves", "Si(OH)₃–OSi(CH₃)₃ with each etchant"], "structures_ang": {"the separate cluster": ["C 0.528 1.488 2.069", "Si 0.647 0.422 0.548", "C 1.447 1.340 -0.864", "C 1.530 -1.180 0.903", "O -0.928 0.057 0.106", "Si -1.859 -0.747 -0.932", "O -2.754 -1.910 -0.203", "O -0.844 -1.360 -2.069", "O -3.027 0.198 -1.583", "H 0.018 0.955 2.888", "H -0.031 2.415 1.860", "H 1.535 1.771 2.421", "H 0.890 2.262 -1.099", "H 1.481 0.718 -1.773", "H 2.481 1.623 -0.605", "H 1.024 -1.739 1.708", "H 1.561 -1.822 0.007", "H 2.569 -0.990 1.221", "H -2.290 -2.606 0.285", "H -1.220 -1.874 -2.798", "H -2.757 0.979 -2.088"], "the reactants' complex": ["C -1.612 -3.102 -2.118", "Si -1.621 -1.701 -0.891", "C -0.768 -2.170 0.697", "C -3.347 -1.080 -0.571", "O -0.768 -0.435 -1.589", "Si 0.527 0.513 -1.565", "O 0.314 1.798 -0.580", "O 0.931 1.035 -3.056", "O 1.861 -0.274 -0.989", "F 3.764 2.572 1.252", "O 2.848 0.174 1.383", "O -1.125 1.489 1.652", "O 2.180 3.658 -0.138", "O 0.921 0.242 2.992", "H -0.582 -3.432 -2.331", "H -2.080 -2.799 -3.068", "H -2.173 -3.966 -1.722", "H 0.270 -2.495 0.516", "H -0.744 -1.317 1.393", "H -1.304 -2.998 1.191", "H -3.972 -1.882 -0.146", "H -3.339 -0.241 0.144", "H -3.824 -0.733 -1.502", "H -0.250 1.699 0.235", "H 0.261 1.463 -3.610", "H 2.181 -1.077 -1.428", "H 3.052 3.088 0.641", "H 2.036 0.191 2.051", "H 3.245 1.098 1.355", "H 2.487 -0.023 0.461", "H -1.928 0.959 1.517", "H -1.430 2.318 2.056", "H 1.771 4.420 0.305", "H 1.445 3.005 -0.313", "H 0.139 0.660 2.552", "H 0.637 -0.656 3.225"], "saddle 1": ["C 0.872 0.193 -3.071", "Si -0.408 0.013 -1.726", "C -1.498 -1.468 -2.031", "C -1.436 1.560 -1.555", "O 0.374 -0.223 -0.276", "Si 1.777 -0.396 0.498", "O 2.310 1.231 0.373", "O 1.659 -0.436 2.156", "O 3.072 -1.103 -0.223", "F 1.159 -2.471 0.733", "O -2.248 -0.450 1.837", "O -0.335 1.308 2.857", "O 0.714 2.954 1.199", "O -1.151 -2.687 1.241", "H 1.486 -0.718 -3.158", "H 0.387 0.370 -4.046", "H 1.544 1.042 -2.866", "H -2.272 -1.556 -1.251", "H -0.907 -2.399 -2.035", "H -2.007 -1.382 -3.005", "H -2.083 1.695 -2.438", "H -2.084 1.503 -0.665", "H -0.801 2.456 -1.464", "H 3.204 1.427 0.695", "H 1.464 -1.315 2.518", "H 3.035 -2.071 -0.249", "H 1.418 2.264 0.790", "H -1.616 0.212 2.204", "H -2.631 -0.027 1.051", "H 0.196 2.412 1.904", "H -1.621 -3.037 0.464", "H -0.423 1.575 3.786", "H -0.085 -2.579 0.980", "H 0.088 3.212 0.498", "H -1.567 -1.768 1.457", "H 0.412 0.660 2.818"], "intermediate 1": ["C -1.383 -0.339 -2.127", "Si 0.144 0.666 -1.766", "C 1.636 -0.041 -2.626", "C -0.128 2.457 -2.190", "O 0.381 0.536 -0.093", "Si 1.703 0.666 0.904", "O 1.451 1.378 2.393", "O 3.076 -0.206 0.579", "O 1.042 -0.914 1.764", "F 2.295 2.084 0.200", "O -2.577 -2.149 0.820", "O -1.893 0.332 1.215", "O 0.087 -2.821 0.325", "O -1.036 0.986 3.504", "H -1.241 -1.395 -1.845", "H -2.258 0.049 -1.581", "H -1.612 -0.301 -3.205", "H 1.479 -0.027 -3.718", "H 1.809 -1.086 -2.321", "H 2.547 0.539 -2.409", "H 0.769 3.061 -1.983", "H -0.966 2.873 -1.608", "H -0.374 2.563 -3.261", "H 1.724 2.307 2.442", "H 0.712 -1.672 1.164", "H 1.614 -1.304 2.445", "H 3.763 0.299 0.119", "H -1.031 0.406 0.691", "H -3.215 -2.231 0.091", "H -2.975 -2.627 1.567", "H -2.201 -0.630 1.127", "H -1.636 0.542 2.201", "H 0.292 -2.727 -0.618", "H -0.883 -2.668 0.399", "H -0.092 1.123 3.240", "H -1.023 0.269 4.158"], "saddle 2": ["C -3.263 -0.711 -0.944", "Si -1.639 -0.923 -0.061", "C -0.920 -2.608 -0.404", "C -1.773 -0.637 1.773", "O -0.503 0.176 -0.717", "Si -0.178 1.895 -0.421", "O 0.949 1.401 0.820", "O 0.409 2.039 -1.968", "O -1.765 2.148 -0.019", "F 0.257 3.493 -0.015", "O 1.951 -0.946 1.290", "O 0.866 -0.726 -2.492", "O 2.448 2.915 2.213", "O 2.766 -1.915 -1.183", "H -3.717 0.269 -0.738", "H -3.970 -1.494 -0.622", "H -3.126 -0.808 -2.034", "H -0.794 -2.789 -1.483", "H -1.595 -3.384 -0.007", "H 0.060 -2.727 0.084", "H -2.461 -1.384 2.205", "H -0.795 -0.756 2.266", "H -2.163 0.364 2.008", "H 1.267 0.451 0.978", "H 0.788 2.906 -2.174", "H -1.961 3.040 0.300", "H 3.075 3.425 1.673", "H 0.177 -0.287 -1.609", "H 1.348 -1.563 1.738", "H 2.688 -0.817 1.910", "H 1.238 0.064 -2.922", "H 1.638 -1.214 -2.045", "H 1.956 3.582 2.720", "H 1.526 2.065 1.353", "H 2.524 -1.660 -0.263", "H 2.693 -2.882 -1.211"], "intermediate 2": ["C -3.256 -0.488 -1.101", "Si -1.708 -0.810 -0.127", "C -1.034 -2.510 -0.470", "C -1.915 -0.526 1.697", "O -0.473 0.261 -0.713", "Si -0.076 2.012 -0.373", "O 1.014 1.439 0.836", "O 0.491 2.128 -1.923", "O -1.661 2.247 0.025", "F 0.384 3.588 0.045", "O 1.837 -0.847 1.386", "O 1.079 -0.817 -2.393", "O 2.501 2.983 2.235", "O 2.660 -2.333 -0.762", "H -3.658 0.517 -0.907", "H -4.026 -1.228 -0.828", "H -3.061 -0.585 -2.182", "H -0.863 -2.675 -1.545", "H -1.763 -3.262 -0.123", "H -0.088 -2.680 0.065", "H -2.606 -1.289 2.095", "H -0.958 -0.629 2.230", "H -2.334 0.465 1.916", "H 1.303 0.443 1.019", "H 0.901 2.978 -2.139", "H -1.867 3.126 0.374", "H 2.654 2.615 3.121", "H 0.170 -0.174 -1.409", "H 1.192 -1.387 1.870", "H 2.127 -1.401 0.619", "H 1.611 -0.117 -2.802", "H 1.714 -1.377 -1.884", "H 2.111 3.859 2.390", "H 1.583 2.087 1.389", "H 3.620 -2.348 -0.905", "H 2.392 -3.266 -0.729"], "saddle 3": ["C 0.179 -3.805 -0.449", "Si -0.522 -2.209 0.188", "C -0.191 -1.912 1.990", "C -2.333 -2.060 -0.207", "O 0.204 -0.902 -0.707", "Si 1.844 -0.018 -0.546", "O 1.702 0.331 -2.157", "O 1.058 1.025 0.553", "O 2.452 -1.443 0.019", "F 3.287 0.836 -0.342", "O -1.294 1.604 0.501", "O -1.554 0.560 -2.036", "O 1.844 3.357 1.300", "O -0.772 4.251 0.866", "H 1.246 -3.913 -0.206", "H -0.368 -4.649 0.005", "H 0.059 -3.872 -1.542", "H -0.595 -0.938 2.307", "H 0.883 -1.940 2.222", "H -0.691 -2.697 2.582", "H -2.740 -1.094 0.127", "H -2.883 -2.861 0.314", "H -2.523 -2.166 -1.287", "H 2.409 0.892 -2.510", "H 1.507 1.896 0.833", "H 3.368 -1.401 0.329", "H -0.440 -0.408 -1.300", "H -0.064 1.240 0.540", "H -1.587 1.389 -0.414", "H -1.251 2.592 0.575", "H -1.215 1.063 -2.794", "H -2.353 0.109 -2.354", "H 2.478 3.802 0.715", "H 0.982 3.809 1.146", "H -0.911 4.856 0.119", "H -1.213 4.677 1.619"], "intermediate 3": ["C -0.650 1.944 -2.370", "Si 0.145 1.539 -0.742", "C 1.930 2.061 -0.700", "C -0.791 2.229 0.702", "O 0.208 -0.192 -0.584", "Si -0.931 -1.551 -1.182", "O -2.188 -0.564 -0.697", "O -0.216 -1.408 -2.672", "O -0.200 -2.511 -0.008", "F -1.967 -2.803 -1.680", "O 2.606 -1.024 0.094", "O -2.434 -0.348 2.096", "O 1.800 -0.095 2.570", "O -0.242 -1.615 2.443", "H -1.678 1.557 -2.432", "H -0.691 3.041 -2.479", "H -0.069 1.538 -3.212", "H 1.990 3.152 -0.846", "H 2.400 1.823 0.267", "H 2.512 1.578 -1.501", "H -1.863 1.993 0.650", "H -0.681 3.327 0.708", "H -0.392 1.842 1.652", "H -3.062 -0.879 -0.970", "H -0.562 -2.026 -3.333", "H -0.477 -3.440 -0.028", "H -2.436 -0.345 1.110", "H 2.723 -1.986 0.049", "H 1.127 -0.538 -0.356", "H 3.334 -0.644 -0.426", "H -3.192 -0.896 2.353", "H -1.117 -1.072 2.407", "H 2.400 -0.318 3.299", "H 2.264 -0.372 1.746", "H -0.161 -2.021 1.518", "H 0.561 -0.975 2.553"], "saddle 4": ["C -0.589 1.927 -2.323", "Si 0.243 1.489 -0.713", "C 1.994 2.133 -0.644", "C -0.742 2.131 0.733", "O 0.322 -0.195 -0.656", "Si -1.315 -1.961 -1.291", "O -2.323 -0.841 -0.648", "O -0.594 -1.645 -2.715", "O -0.422 -2.703 -0.121", "F -2.318 -3.147 -1.772", "O 2.781 -1.124 0.159", "O -2.501 -0.529 2.121", "O 1.775 -0.292 2.569", "O -0.286 -1.758 2.352", "H -1.600 1.491 -2.377", "H -0.686 3.021 -2.421", "H -0.009 1.558 -3.184", "H 1.999 3.233 -0.727", "H 2.478 1.866 0.310", "H 2.605 1.726 -1.466", "H -1.799 1.830 0.664", "H -0.703 3.233 0.755", "H -0.337 1.758 1.688", "H -3.215 -0.781 -1.026", "H 0.088 -0.955 -2.666", "H -0.486 -3.672 -0.081", "H -2.517 -0.522 1.137", "H 2.976 -2.074 0.125", "H 1.186 -0.583 -0.385", "H 3.537 -0.688 -0.266", "H -1.161 -1.206 2.358", "H -2.474 0.404 2.386", "H 1.558 0.652 2.504", "H 2.254 -0.510 1.733", "H -0.246 -2.144 1.427", "H 0.527 -1.121 2.460"], "the products' complex": ["C 2.488 -0.383 -1.760", "Si 2.227 -0.363 0.080", "C 2.834 1.208 0.874", "C 2.917 -1.873 0.922", "O 0.532 -0.395 0.239", "Si -2.144 2.174 -0.035", "O -3.458 1.238 0.009", "O -2.644 3.599 -0.619", "O -0.902 1.590 -0.907", "F -1.591 2.358 1.476", "O -0.902 -0.399 2.523", "O -2.901 -1.274 0.865", "O -1.671 -0.219 -2.911", "O -1.199 -1.849 -1.006", "H 2.013 0.491 -2.233", "H 2.057 -1.294 -2.208", "H 3.564 -0.361 -2.002", "H 3.930 1.291 0.783", "H 2.383 2.092 0.393", "H 2.579 1.231 1.946", "H 2.665 -1.875 1.996", "H 4.016 -1.896 0.833", "H 2.517 -2.795 0.471", "H -3.363 0.299 0.311", "H -2.001 4.297 -0.814", "H 0.132 -0.407 1.148", "H -3.574 -1.880 1.214", "H -0.596 -0.844 3.329", "H -0.421 -1.367 -0.555", "H -1.079 0.521 2.782", "H -2.274 -1.077 1.604", "H -1.421 -1.266 -1.830", "H -1.066 -0.311 -3.664", "H -1.371 0.578 -2.422", "H -0.321 0.895 -0.493", "H -1.957 -1.734 -0.339"], "saddle 5": ["C -1.653 -1.035 -1.189", "Si -1.514 -1.358 0.643", "C -1.390 -3.181 1.007", "C -2.929 -0.574 1.566", "O -0.124 -0.615 1.207", "Si 1.308 -0.018 0.793", "O 0.923 1.683 1.176", "O 1.639 0.141 -0.804", "O 2.543 -0.050 1.863", "F 1.915 -2.053 0.445", "O 1.871 -2.335 -1.876", "O 2.511 3.466 0.270", "O -1.179 2.647 -0.043", "O 0.980 2.554 -1.859", "H -0.827 -1.506 -1.745", "H -1.637 0.046 -1.399", "H -2.601 -1.444 -1.577", "H -2.319 -3.696 0.708", "H -0.553 -3.639 0.457", "H -1.234 -3.358 2.084", "H -2.813 -0.703 2.654", "H -2.984 0.507 1.353", "H -3.888 -1.029 1.268", "H 0.047 2.026 0.806", "H 1.417 1.002 -1.244", "H 3.067 -0.864 1.881", "H 1.625 2.392 0.922", "H 1.892 -2.298 -0.670", "H 1.079 -2.810 -2.184", "H -1.947 2.061 -0.149", "H 3.451 3.226 0.260", "H 2.194 3.335 -0.651", "H 1.702 -1.378 -2.032", "H -1.533 3.477 0.315", "H 0.104 2.706 -1.444", "H 0.856 2.675 -2.813"], "intermediate 4": ["C -1.501 -1.827 -1.139", "Si -1.571 -1.603 0.712", "C -1.352 -3.225 1.605", "C -3.161 -0.772 1.218", "O -0.344 -0.565 1.168", "Si 1.197 -0.212 0.791", "O 0.793 1.591 1.117", "O 1.500 0.242 -0.846", "O 2.394 -0.009 1.912", "F 1.665 -1.782 0.397", "O -1.309 2.483 -0.253", "O 2.546 3.445 0.362", "O 2.089 -1.450 -2.666", "O 1.041 2.496 -1.821", "H -0.570 -2.329 -1.449", "H -1.553 -0.853 -1.653", "H -2.349 -2.441 -1.486", "H -2.179 -3.914 1.365", "H -0.406 -3.714 1.318", "H -1.343 -3.074 2.697", "H -3.178 -0.576 2.303", "H -3.286 0.190 0.695", "H -4.028 -1.408 0.973", "H -0.049 1.923 0.691", "H 1.309 1.189 -1.278", "H 2.970 -0.780 2.024", "H 1.496 2.280 0.940", "H -2.001 1.817 -0.395", "H -1.771 3.268 0.083", "H 2.094 -1.025 -3.540", "H 2.492 4.318 0.782", "H 3.487 3.203 0.391", "H 1.740 -0.455 -1.562", "H 1.401 -2.133 -2.724", "H 1.605 3.050 -1.238", "H 0.129 2.655 -1.494"], "saddle 6": ["C -1.474 -1.808 -1.141", "Si -1.557 -1.601 0.713", "C -1.389 -3.239 1.587", "C -3.136 -0.743 1.209", "O -0.311 -0.600 1.197", "Si 1.227 -0.252 0.793", "O 0.814 1.570 1.195", "O 1.500 0.254 -0.808", "O 2.426 -0.060 1.919", "F 1.686 -1.827 0.397", "O -1.283 2.477 -0.244", "O 2.495 3.483 0.288", "O 2.097 -1.475 -2.672", "O 1.005 2.424 -1.738", "H -0.556 -2.335 -1.447", "H -1.493 -0.829 -1.647", "H -2.337 -2.393 -1.501", "H -2.226 -3.907 1.322", "H -0.449 -3.743 1.310", "H -1.396 -3.104 2.681", "H -3.157 -0.547 2.294", "H -3.244 0.222 0.685", "H -4.011 -1.365 0.958", "H -0.030 1.898 0.782", "H 1.257 1.317 -1.294", "H 3.002 -0.833 2.015", "H 1.502 2.258 0.992", "H -1.980 1.824 -0.421", "H -1.748 3.285 0.028", "H 2.110 -1.055 -3.547", "H 2.402 4.381 0.644", "H 3.450 3.308 0.271", "H 1.740 -0.433 -1.508", "H 1.397 -2.146 -2.729", "H 1.579 3.007 -1.179", "H 0.088 2.588 -1.403"]}, "run_times": ["search by a learned potential (OrbMol-v2) plus a model of solvation (36 atoms): 1,093 s on 32 vCPUs (AMD EPYC).", "convergence of saddles, with the descents to their ends, by B3LYP-D4 in C-PCM water, in PySCF, 11 runs (36 atoms): 452 to 1,544 s each on 16 vCPUs (AMD EPYC, Intel Xeon).", "relaxation of the lowest candidates by B3LYP-D4 in C-PCM water, in PySCF, 7 runs (36 atoms): 82 to 994 s each on 16 vCPUs (AMD EPYC, Intel Xeon).", "vibrations by B3LYP-D4 in C-PCM water, in PySCF, 12 runs (36 atoms): 931 to 1,988 s each on 32 vCPUs (AMD EPYC, Intel Xeon).", "def2-TZVPD single points in PySCF, in four functionals in SMD water, and in ωB97M-V also in C-PCM and a vacuum, 14 runs (36 atoms): 805 to 1,406 s each on 8 vCPUs (AMD EPYC, Intel Xeon).", "search by a learned potential (OrbMol-v2) plus a model of solvation, 3 runs (15 to 21 atoms): 20 to 392 s each on 16 vCPUs (AMD EPYC, Intel Xeon).", "relaxation of the lowest candidates by B3LYP-D4 in C-PCM water, in PySCF (21 atoms): 327 s on 8 vCPUs (AMD EPYC).", "vibrations by B3LYP-D4 in C-PCM water, in PySCF (21 atoms): 338 s on 16 vCPUs (AMD EPYC).", "relaxation of the lowest candidates by B3LYP-D4 in C-PCM water, in PySCF, 4 runs (2 to 15 atoms): 12 to 165 s each on 4 vCPUs (AMD EPYC, Intel Xeon).", "vibrations by B3LYP-D4 in C-PCM water, in PySCF, 4 runs (2 to 15 atoms): 7 to 311 s each on 4 vCPUs (AMD EPYC).", "search by a learned potential (OrbMol-v2) plus a model of solvation, 2 runs (2 to 8 atoms): 11 to 142 s each on 4 vCPUs (AMD EPYC).", "def2-TZVPD single points in PySCF, in four functionals in SMD water, and in ωB97M-V also in C-PCM and a vacuum, 5 runs (2 to 21 atoms): 11 to 441 s each on 4 vCPUs (AMD EPYC)."]}